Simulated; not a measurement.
{"title": "The residual resistivity of Al2La (C15) with a long-range order of 0.01", "composition, at.%": {"La": 33.3, "Al": 66.7}, "the perfect crystal": "Al2La (C15), Fd-3m (227)", "series": ["The residual resistivity of Al2La (C15) as it loses its order", "The residual resistivity of aluminides with a long-range order of about 0"], "method": "The Kubo–Greenwood formula, summed by our own script on the levels and velocities of plane-wave PAW DFT in VASP 6.6.1, in r²SCAN, PBEsol and LDA, all on structures that PBEsol relaxed at 400 eV on 2×2×2 k-points. Each method has one self-consistent run on each cell, on 8 other inequivalent k-points, at 400 eV, with a Gaussian smearing of 0.1 eV and the PBE PAW datasets Al and La. The runs have no spin, and no moments were tried. A periodic cell conducts perfectly by itself, so each one's conductivity, as a mean over directions, was summed with an added scattering rate η of 0.1 to 0.5 eV (a Lorentzian's half width), and fitted to 1/(ρ + aη) + cη. The result is the cells' mean ρ, and the extrapolation is our own. The atoms are at rest, so it leaves out phonons, as well as grain boundaries, surfaces, spin–orbit coupling and localisation beyond the cell.", "structures found by": "Three supercells of different shapes each had 68 La and 136 Al sites. In each, 45 random atoms of each element swapped places. The long-range order is 1 less the shares of each element's sites that hold the other, so that 0 is random. Each cell was shaken and relaxed on the learned potential PET-MAD, and PBEsol then relaxed its atoms and its cell. The disorder is frozen in, and wasn't annealed. We didn't calculate whether the crystal would hold so much, or would hold it in this form, so a real film may instead have other defects, clusters or a second phase.", "our tests": "We compared about 680 of our results with about 3 defects for each 100 sites, in PBEsol, with the dilute limit by another method and program, which they needn't match exactly. In hosts with ample carriers, about 530 defects with no spin gave a median of 0.99 times that limit, with four fifths between 0.78 and 1.22 times, and all between 0.3 and 2.5. Another 70 weak scatterers, whose limit is under 5 µΩ·cm, gave 0.8 to 2.3 times, and 34 that were run with spin 0.2 to 1.9. In semimetals and other hosts with few carriers, 46 gave 0.1 to 3.3 times. That leaves out the cases that we call unresolved and ten whose guests lay in another place, and no larger amount was compared. The functionals share these errors, so their spread is no bound on them.", "lab check": "This method narrowly passed its lab check on crystals. r²SCAN (or PBEsol, for three with moments) was off by a factor of 1.32 on average, where our limit for passing is 1.35, against the measured residual resistivities of 21 crystals with 2 to 26% of vacancies or solutes. It gave 0.6 to 1.3 times the measured value, but 3.5 times for one nitride whose perfect crystal is unstable. It put in the right order all ten pairs that differ only in amount, and whose measured values differ by over 20%. None had interstitials or exchanged atoms, and none was of NiAl, TiN, Ru, Mo, Rh or Ir.", "doubts": ["Some of these results are doubtful; see the notes after them."], "results": {"r²SCAN": {"the residual resistivity, in µΩ·cm": 164, "the same from each cell alone, µΩ·cm": [156, 160, 176], "the same from η of 0.2 to 0.6 eV, µΩ·cm": 163, "states at the Fermi level, per eV and atom": 0.56, "the perfect crystal's states there": 0.59, "energy over the perfect crystal, eV per atom": 0.255}, "PBEsol": {"the residual resistivity, in µΩ·cm": 151, "the same from each cell alone, µΩ·cm": [144, 149, 160], "the same from η of 0.2 to 0.6 eV, µΩ·cm": 150, "states at the Fermi level, per eV and atom": 0.63, "the perfect crystal's states there": 0.66, "energy over the perfect crystal, eV per atom": 0.254}, "LDA": {"the residual resistivity, in µΩ·cm": 150, "the same from each cell alone, µΩ·cm": [142, 148, 159], "the same from η of 0.2 to 0.6 eV, µΩ·cm": 149, "states at the Fermi level, per eV and atom": 0.64, "the perfect crystal's states there": 0.67, "energy over the perfect crystal, eV per atom": 0.254}}, "the methods' range, as % of their mean": 9, "each element's rough share of the states at the Fermi level within the atoms' spheres, in r²SCAN, %": {"La": 76, "Al": 24}, "the relaxed cells, in PBEsol": {"density, g/cm³": 4.51, "the perfect crystal's density, g/cm³": 4.89, "swelling over the perfect crystal with as many sites, % by volume (unsure by 0.5 points or more)": 8.5, "the largest principal strain of any cell against the perfect crystal, at equal volumes, % (unsure by up to 2 points)": 7.7, "rms move of the atoms from their sites, Å": 1.34, "shortest and typical distance from an atom of the first element to the nearest of the second, Å": {"La–La": [2.98, 3.44], "La–Al": [2.91, 3.1], "Al–Al": [2.51, 2.66]}}, "the first cell": {"vectors, Å": [[3.962, -12.623, 8.216], [-12.577, -8.156, -3.37], [9.148, -7.903, -16.264]], "atoms, Å": [["Al", 5.74, -12.37, -10.02], ["Al", 0.89, -14.11, -14.56], ["Al", 1.03, -11.57, -13.84], ["Al", 2.81, -14.48, -12.79], ["Al", 3.5, -12.66, -14.9], ["Al", -3.68, -15.04, -16.27], ["Al", 5.64, -10.74, -14.55], ["Al", 6.73, -8.45, -12.93], ["Al", 6.61, -10.94, -12.06], ["Al", 1.16, -18.62, -11.76], ["Al", 1.79, -16.27, -10.63], ["Al", -2.44, -18.93, -8.67], ["Al", 4.12, -14.68, -10.53], ["Al", 4.89, -13.94, -8.15], ["Al", 1.03, -16.47, -13.31], ["Al", 1.92, -14.22, -8.87], ["Al", -3.57, -17.62, -15.16], ["Al", -1.36, -15.79, -14.75], ["Al", 3.07, -21.37, -3.35], ["Al", 4.04, -22.21, -7.52], ["Al", 2.59, -22.98, -5.38], ["Al", -2.87, -12.31, -12.73], ["Al", 5.13, -21.45, -4.98], ["Al", 8.33, -16.99, -4.5], ["Al", 0.09, -22.2, -4.87], ["Al", 5.37, -19.6, -7.2], ["Al", 5.23, -17.69, -4.99], ["Al", 7.24, -19.43, -5.34], ["Al", 7.2, -17.42, -7.18], ["Al", 0.28, -19.16, -8.83], ["Al", -2.76, -21.9, -8.58], ["Al", 2.44, -10.93, -5.7], ["Al", -2.33, -13.41, -8.07], ["Al", 5.61, -6.89, -7.28], ["Al", -6.47, -14.68, -8.03], ["Al", 0.2, -10.15, -9.65], ["Al", 2.32, -9.58, -8.14], ["Al", 4.1, -9.08, -12.5], ["Al", -5.24, -11.62, -12.03], ["Al", 5.3, -6.67, -11.65], ["Al", 2.25, -13.89, -1.11], ["Al", -1.02, -20.76, -6.94], ["Al", -1.14, -19.8, -4.47], ["Al", -0.49, -18.1, -6.51], ["Al", -6.12, -16.78, -6.31], ["Al", 1.16, -15.36, -6.38], ["Al", 3.23, -13.52, -6.23], ["Al", -3.91, -15.47, -7.34], ["Al", -1.6, -14.83, -5.83], ["Al", 4.46, -11.3, -7.57], ["Al", 4.19, -8.81, -6.11], ["Al", -4.55, -20.16, -7.51], ["Al", -5.89, -22.42, -0.5], ["Al", 0.72, -20.19, -2.67], ["Al", 1.23, -18.02, -0.9], ["Al", -0.97, -7.64, -9.2], ["Al", 2.95, -18.59, -3.15], ["Al", -4.32, -21.02, -2.61], ["Al", 6.34, -16.04, -2.73], ["Al", 6.88, -15.21, 0.1], ["Al", -0.6, -8.84, -2.41], ["Al", 1.91, -5.54, -3.13], ["Al", -2.79, -12.05, -5.8], ["Al", -0.84, -11.05, -4.09], ["Al", -1.09, -9.37, -7.26], ["Al", -5.71, -10.66, -4.51], ["Al", 3.54, -6.12, -5.18], ["Al", 2.87, -6.91, -7.64], ["Al", -3.52, -7.84, -7.82], ["Al", -1.22, -6.68, -6.66], ["Al", -3.13, -21.74, -0.15], ["Al", -5.0, -10.14, -7.07], ["Al", -1.61, -21.87, -2.61], ["Al", 3.41, -10.85, 2.63], ["Al", -2.99, -16.18, -2.64], ["Al", -3.63, -13.83, -1.31], ["Al", -1.86, -13.75, -3.41], ["Al", -5.5, -15.74, -1.78], ["Al", 1.76, -7.71, -1.5], ["Al", 3.39, -11.88, 0.21], ["Al", 3.86, -8.1, -3.29], ["Al", -3.54, -11.62, -3.2], ["Al", -8.6, -14.26, -4.68], ["Al", -7.74, -12.04, -3.57], ["Al", -4.83, -12.69, -7.61], ["Al", -0.31, -16.5, 4.99], ["Al", 1.39, -14.96, 6.51], ["Al", -2.63, -17.4, 3.56], ["Al", -4.29, -6.53, -3.28], ["Al", -7.37, -20.25, 0.84], ["Al", -5.51, -18.8, 2.27], ["Al", 2.22, -15.79, 0.9], ["Al", 1.83, -15.39, 3.73], ["Al", 3.7, -13.72, 2.75], ["Al", 4.41, -14.44, 0.35], ["Al", -1.54, -14.94, 2.79], ["Al", 5.72, -11.96, 1.44], ["Al", -6.65, -17.69, -0.25], ["Al", -4.67, -19.67, -0.06], ["Al", -4.88, -18.26, -2.4], ["Al", -9.16, -11.91, -1.25], ["Al", 0.87, -17.35, -16.26], ["Al", -5.51, -8.77, -2.66], ["Al", -1.57, -4.04, 0.08], ["Al", -1.68, -17.68, -17.14], ["Al", -3.12, -8.45, -1.45], ["Al", -3.74, -5.5, -0.67], ["Al", -6.78, -6.33, -2.45], ["Al", -7.39, -20.31, 3.59], ["Al", -9.28, -8.93, -6.21], ["Al", 5.38, -20.58, -11.63], ["Al", 6.34, -18.6, -9.61], ["Al", -6.41, -16.2, 2.18], ["Al", -4.21, -15.05, 3.31], ["Al", -5.74, -14.27, 0.48], ["Al", 8.13, -15.79, -12.98], ["Al", -2.69, -9.17, 1.45], ["Al", -8.41, -13.77, 0.58], ["Al", 2.45, -18.52, -14.36], ["Al", 2.36, -6.59, 1.06], ["Al", -8.91, -16.24, -0.59], ["Al", -7.54, -14.21, -2.05], ["Al", 10.42, -18.64, -5.83], ["Al", -2.89, -15.8, 5.59], ["Al", 6.13, -21.4, -9.16], ["Al", 4.11, -10.9, -17.01], ["Al", -0.87, -13.75, 5.28], ["Al", 0.6, -23.63, -11.81], ["Al", 3.86, -22.53, -10.28], ["Al", 9.22, -17.82, -9.74], ["Al", 11.35, -18.76, -8.3], ["Al", 1.43, -12.17, -16.61], ["Al", 2.92, -9.96, -14.82], ["Al", -1.89, -15.12, -18.15], ["Al", 0.36, -25.55, -9.91], ["Al", 0.45, -14.8, -17.01], ["La", 5.47, -9.1, -9.57], ["La", -1.56, -12.69, -15.67], ["La", 8.36, -8.96, -15.52], ["La", 3.79, -16.77, -7.86], ["La", 6.53, -14.65, -5.52], ["La", 3.26, -19.64, -9.53], ["La", 4.47, -17.41, -12.18], ["La", 7.67, -12.28, -7.28], ["La", 7.15, -15.42, -9.8], ["La", 8.8, -12.03, -10.08], ["La", -1.94, -17.32, -11.79], ["La", -0.73, -19.13, -14.36], ["La", 2.03, -7.2, -10.74], ["La", 2.23, -19.81, -5.96], ["La", 10.1, -15.95, -7.38], ["La", 1.0, -22.4, -8.85], ["La", -1.06, -20.85, -11.16], ["La", 0.2, -12.14, -7.25], ["La", -4.03, -14.16, -10.39], ["La", -0.88, -16.09, -8.71], ["La", -0.19, -13.44, -11.49], ["La", 2.8, -11.5, -10.99], ["La", -2.95, -10.6, -9.61], ["La", 4.64, -4.89, -9.38], ["La", -4.47, -14.97, -13.32], ["La", -1.17, -24.59, -7.09], ["La", 0.01, -16.91, -3.75], ["La", -3.51, -17.99, -5.39], ["La", 5.0, -11.17, -4.22], ["La", 1.18, -13.33, -3.95], ["La", 3.37, -15.52, -3.66], ["La", -5.18, -17.45, -9.47], ["La", 4.42, -17.48, -0.59], ["La", -1.89, -19.0, -1.42], ["La", 5.9, -12.74, -1.7], ["La", -3.36, -22.28, -5.36], ["La", -2.9, -8.87, -4.8], ["La", -8.0, -11.74, -6.64], ["La", 1.13, -8.21, -5.11], ["La", 0.98, -4.24, -5.81], ["La", -7.21, -11.85, -9.71], ["La", 0.77, -13.09, 1.69], ["La", -0.61, -15.16, -0.61], ["La", -7.81, -17.21, -3.52], ["La", 1.95, -10.79, -2.33], ["La", -1.52, -11.4, -0.88], ["La", -5.22, -14.1, -4.52], ["La", -6.45, -7.63, -5.69], ["La", 0.16, -17.67, 2.1], ["La", -3.63, -16.67, 0.7], ["La", 3.49, -15.74, -15.81], ["La", 5.84, -13.75, -13.26], ["La", -5.95, -11.55, -1.02], ["La", -0.84, -6.97, 0.22], ["La", -1.36, -5.56, -2.94], ["La", -8.68, -9.04, -3.15], ["La", 0.58, -2.36, -2.72], ["La", 1.62, -3.98, -0.41], ["La", 2.37, -21.3, -12.87], ["La", 10.69, -15.23, -11.2], ["La", -3.4, -12.43, 1.57], ["La", -1.16, -10.95, 3.85], ["La", 1.01, -9.46, 1.25], ["La", 9.36, -12.48, -13.49], ["La", 8.78, -20.47, -7.89], ["La", 2.03, -12.24, 5.13], ["La", -8.88, -17.81, 2.21], ["La", -5.56, -17.5, 5.0]]}, "notes_on_the_results": {"doubts": ["In the relaxation up to 86% of a cell's atoms on sites moved by over 0.6 Å, so the lattice has partly rebuilt itself, and the name says only how it began.", "A cell changed its shape by 8%, which a film's surroundings might not allow.", "A relaxation stopped early, with forces of up to 0.09 eV/Å and pressures of up to 0.1 GPa."]}, "run_times": ["relaxations with the learned potential PET-MAD, and not DFT, 4 runs (204 atoms): 27 to 331 s each on 4 vCPUs (AMD EPYC).", "PBEsol relaxation, in VASP, 12 runs (204 atoms): 1,650 to 12,881 s each on 32 vCPUs (AMD EPYC, Intel Xeon).", "single point with optical matrix elements, in VASP, with no result as it passed its time limit, 3 runs: 36,004 s each on 32 vCPUs (AMD EPYC, Intel Xeon).", "r²SCAN single point with optical matrix elements, in VASP, 6 runs (204 atoms): 7,001 to 24,986 s each on 32 vCPUs (AMD EPYC, Intel Xeon).", "PBEsol single point with optical matrix elements, in VASP, 6 runs (204 atoms): 4,093 to 6,292 s each on 32 vCPUs (AMD EPYC).", "LDA single point with optical matrix elements, in VASP, 6 runs (204 atoms): 2,407 to 3,683 s each on 32 vCPUs (AMD EPYC, Intel Xeon)."]}